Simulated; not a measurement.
{"formula": "Ag4Zn2Ga", "space_group": "Cmmm", "property": "electric field gradients and quadrupole couplings", "method": {"name": "r²SCAN", "program": "dft", "known_error": "In our tests on 74 crystals, 83 quadrupole couplings of various elements lay typically 10% from the measured ones, and within 25% four times in five, though small ones can be far off."}, "notes": ["The gradients are for atoms at rest. Vzz is the tensor's principal value of largest size. A coupling is the size of eQVzz/h, for the isotope's tabulated quadrupole moment Q (Stone, IAEA, INDC(NDS)-0833, 2021). A site's number counts its element's sites in the structure's order."], "caution": "Some of these results are doubtful; see the notes after them.", "structure": {"cell": {"a": 7.102, "b": 8.072, "c": 4.161}, "sites": [["Ag", "4e", 0.25, 0.25, 0], ["Ag", "4h", 0.2995, 0, 0.5], ["Zn", "4j", 0, 0.2181, 0.5], ["Ga", "2a", 0, 0, 0]], "relaxed_in": "r²SCAN", "starting_structure": "a calculated one from the Alexandria database"}, "values": {"sites": {"Ag1": {"Vzz_1e21_V_per_m2": 5.55, "asymmetry": 0.46}, "Ag2": {"Vzz_1e21_V_per_m2": -1.96, "asymmetry": 0.92}, "Zn": {"Vzz_1e21_V_per_m2": 0.29, "asymmetry": 0.75, "isotope": "67Zn", "quadrupole_coupling_size_MHz": 0.845, "highest_NQR_line_MHz": 0.233}, "Ga": {"Vzz_1e21_V_per_m2": 3.16, "asymmetry": 0.43, "Vzz_axis": "along c", "isotope": "69Ga", "quadrupole_coupling_size_MHz": 13.1, "highest_NQR_line_MHz": 6.73}}}, "ground_state": {"method": "r²SCAN", "program": "dft", "energy_above_hull_meV_per_atom": 69, "magnetic_order": "none"}, "notes_on_the_results": {"notes": ["By Löwdin's projections, Ga's p orbital along the axis of Vzz holds 1.07 electrons, and the two across it 1.10 each on average. These counts move charge from anions to cations, so they compare only between sites with like neighbours, and to about 0.03 electron. In our tests an imbalance of under 0.2 electron followed the gradient poorly.", "At Ag1, Ag2 and Zn, a coarser mesh of k-points may change the gradient by up to a quarter, or by 0.04 × 10²¹ V/m² where it is small.", "Where the asymmetry is near 1, Vzz's sign and axis say little."]}, "run_times": {"this_property": ["r²SCAN single point with electric field gradients, 2 runs (7 atoms): 13 s (1,584 k-points) and 20 s (3,380 k-points) on 16 vCPUs (AMD EPYC).", "r²SCAN single point (7 atoms, 720 k-points): 23 s on 4 vCPUs (AMD EPYC).", "Together these used 10 vCPU-minutes."]}}